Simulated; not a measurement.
{"formula": "MnSb2O6Se", "space_group": "C2/c", "property": "magnetic ordering temperature, exchange couplings and magnons", "method": {"name": "r²SCAN+U (U = 1.7 eV on Mn) fit to collinear orders' energies, with a classical Monte Carlo", "program": "The DFT code and UppASD 6.0.2", "known_error": "On oxides and fluorides with a U it was mostly too low, and came within a quarter of the measured ordering temperature for 7 of 9 in our first test but only 1 of 11 in a second, where it gave 0.1 to 2 times the measured one, and it was far too high for a ferromagnetic iodide."}, "notes": ["These values belong to the calculated collinear order, which may well not be the real one, and another order would have others.", "The couplings are from the energies of collinear orders, with the relaxed crystal held. 14 runs were made, in cells of up to 40 atoms. The k-meshes have 16 to 32 points.", "The model leaves out anisotropy, which can hold a collinear order against a small gain.", "The Curie–Weiss temperature is much rougher than an ordering temperature, and can have the wrong sign where couplings compete.", "A coupling's neighbours are the number of such pairs that an atom of its first site has, on average.", "With the same couplings, quantum spins S would have mean-field and Curie–Weiss temperatures (S + 1)/S times as large as these classical ones.", "With a U the couplings and magnons may still be too strong. Classical spins order too low, which can hide that in the temperature.", "The values leave out spin–orbit coupling.", "The remaining notes are on the crystal's structure and ground state.", "In our tests on oxides, the gap in r²SCAN with a U missed measured ones by 0.5 eV on average, and was about as often too wide as too narrow.", "r²SCAN+U can choose the wrong magnetic order, or give one to a crystal that really has none."], "caution": "Some of these results are doubtful; see the notes after them.", "values": {"neel_temperature_K": null, "mean_field_temperature_K": null, "curie_weiss_temperature_K": -16, "model_keeps_the_order": false, "magnon_bandwidth_meV": null, "mean_spins_with_what_they_induce_μB": {"Mn": 5.0}, "chief_couplings": [{"pair": "Mn–Mn", "distance_Å": 5.52, "neighbours": 2, "spins": "opposed", "J_meV": -0.51}, {"pair": "Mn–Mn", "distance_Å": 5.52, "neighbours": 2, "spins": "opposed", "J_meV": -0.39}, {"pair": "Mn–Mn", "distance_Å": 5.97, "neighbours": 2, "spins": "parallel", "J_meV": -0.26}, {"pair": "Mn–Mn", "distance_Å": 6.35, "neighbours": 4, "spins": "parallel", "J_meV": -0.15}, {"pair": "Mn–Mn", "distance_Å": 6.38, "neighbours": 2, "spins": "opposed", "J_meV": -0.07}, {"pair": "Mn–Mn", "distance_Å": 8.08, "neighbours": 2, "spins": "opposed", "J_meV": -0.52}]}, "structure": {"cell": {"a": 9.287, "b": 5.969, "c": 11.219, "beta": 103.62}, "sites": [["Mn", "4c", 0.25, 0.25, 0], ["Sb", "8f", 0.1182, 0.2223, 0.5728], ["O", "8f", 0.0607, 0.1494, 0.0775], ["O", "8f", 0.1423, 0.021, 0.8093], ["O", "8f", 0.194, 0.428, 0.4457], ["Se", "4e", 0, 0.1517, 0.25]], "relaxed_in": "r²SCAN+U (U = 1.7 eV on Mn)", "starting_structure": "a calculated one from the Open Quantum Materials Database"}, "ground_state": {"method": "r²SCAN+U", "program": "dft", "energy_above_hull_meV_per_atom": 284, "magnetic_order": "antiferromagnetic"}, "notes_on_the_results": {"notes": ["They are fitted to E = −Σ J e·e over pairs of unit vectors, so a positive J favours parallel spins. There are 6 couplings, out to 8.1 Å, which take in those of longer bonds. The fit misses the energies by 0.01 meV per spin, where those energies span 3.0 meV per spin.", "All of one atom's couplings add up to: Mn +1.87 meV. In such a sum each counts as positive where it favours this order. In the model, parallel spins lie 3.0 meV per spin above this order, with the structure held.", "Cooled in UppASD, the model ends in a spiral or canted state, 0.09 meV per spin below this order. That gain is 8.7% of the cooled state's energy. In that state the Mn–Mn pairs at 5.52 Å that are opposed in this order have a mean cosine of −0.59, and the Mn–Mn pairs at 5.97 Å that are parallel in this order have a mean cosine of −0.31.", "In a classical Monte Carlo (UppASD) the cooled state orders at 4.4 K, against 7.9 K in mean field. Since that state isn't the collinear order that was calculated, neither of its temperatures is given as a value."]}, "run_times": {"this_property": ["r²SCAN+U single point, 13 runs (spin-polarised): from 9 s (20 atoms, 32 k-points) to 25 s (40 atoms, 16 k-points) on 16 vCPUs (AMD EPYC), summing to 3.5 min.", "r²SCAN+U single point (20 atoms, 32 k-points, spin-polarised): 34 s on 4 vCPUs (Intel Xeon).", "UppASD, classical Heisenberg Monte Carlo temperature scan with the model's ground state (4 spins and 28 couplings per cell, supercells of some thousands of spins): 29 s on 16 vCPUs (AMD EPYC).", "Together these used 66 vCPU-minutes."]}}